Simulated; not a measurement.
{"formula": "WS2", "space_group": "P6_3/mmc", "property": "refractive index and optical absorption", "method": {"name": "r²SCAN+rVV10 by independent particles, moved to HSE06's gap, without excitons, local fields, phonons or spin–orbit coupling", "program": "dft", "known_error": "In our tests on 54 crystals with direct gaps over 1.2 eV, it missed the refractive index measured below the gap by 3% on average, while Abbe numbers were about a quarter too high, and absorption near the edge was often only half the measured."}, "notes": ["Local fields would lower the index and the absorption most for light polarised perpendicular to its layers. In our tests on four layered semiconductors, that index less the one within the layers was 0.2 to 0.6 too high, so a large birefringence may be half the real one, and a small one many times too small or of the wrong sign. If p, d or f levels of W form a band edge, spin–orbit coupling mixes them, which can shrink the spread between polarisations.", "The onsets share the error of HSE06's gap. In our tests on 150 semiconductors to which it gave 1 to 4 eV, HSE06 missed the measured gap by 0.3 eV on average, and was up to about 1 eV too narrow in ionic ones.", "The remaining notes are on the crystal's structure and ground state.", "The gap in r²SCAN+rVV10 is typically 20 to 30% too narrow, by our tests."], "caution": "Some of these results are doubtful; see the notes after them.", "values": {"refractive_index_at_long_wavelengths": 3.3, "electronic_permittivity": 10.9, "refractive_index_at_589_nm": 3.86, "refractive_index_at_589_nm_by_polarisation": {"across c": 4.23, "along c": 2.98}, "birefringence_at_long_wavelengths": 0.705, "birefringence_at_589_nm": 1.249, "abbe_number": null, "onset_of_direct_absorption_at_1_per_μm_eV": 2.25, "onset_above_band_gap_eV": 0.67, "onset_of_direct_absorption_at_10_per_μm_eV": 2.39, "direct_absorption_at_589_nm_per_μm": 0, "efficiency_of_an_ideal_solar_cell_0.5_μm_thick_by_direct_absorption_percent": 11.2}, "measured": ["The measured refractive index is 2.44, for light of 1,550 nm polarised along c, by spectroscopic ellipsometry, on exfoliated multilayer flakes (Munkhbat et al., ACS Photonics, 2022).", "The measured refractive index is about 3.75, for light of 1,550 nm polarised in the basal plane, by spectroscopic ellipsometry, on exfoliated multilayer flakes (Munkhbat et al., ACS Photonics, 2022).", "The measured birefringence is about 1.31, optically negative, for light of 1,550 nm, by spectroscopic ellipsometry, on exfoliated multilayer flakes (Munkhbat et al., arXiv:2203.13793, 2022).", "An index that is measured with visible or near-infrared light lies above its long-wavelength limit, and the more so the nearer the light is to the gap.", "Measured on WS2 (3R, R3m): electronic permittivity 19 (in the basal plane, 298 K, derived from reflectance at 0.83 um).", "Measured on WS2 (3R, R3m): electronic permittivity 6.8 (along c, from reflectance at 0.83 um, at liquid-nitrogen temperature).", "Measured: refractive index 2.44 (layered, uniaxial, at 1550 nm, along c, spectroscopic ellipsometry).", "Measured: refractive index 3.75 (at 1550 nm, in the basal plane, spectroscopic ellipsometry)."], "structure": {"cell": {"a": 3.17, "c": 12.492}, "sites": [["W", "2c", "1/3", "2/3", 0.25], ["S", "4f", "1/3", "2/3", 0.6249]], "relaxed_in": "r²SCAN+rVV10", "starting_structure": "a measured one from the Crystallography Open Database"}, "ground_state": {"method": "r²SCAN+rVV10", "program": "dft", "energy_above_hull_meV_per_atom": 0, "magnetic_order": "none"}, "notes_on_the_results": {"notes": ["Every transition is moved up by 0.35 eV, which makes the least direct gap 2.25 eV, as in HSE06. The band gap in HSE06 is 1.57 eV, and without phonons nothing is absorbed between the two.", "The transition across r²SCAN+rVV10's least direct gap, at K, is allowed: its Kane energy 2|p|²/m is 4.0 eV, as a mean over polarisations (6.0 across c and 0.00 along c). That is summed over the 2 transitions within about 0.03 eV of the lowest.", "Some polarisation reaches 1 per μm at 2.25 eV, and at 3.03 eV all of them do, a spread of 0.79 eV. By axis, it is first reached at 2.25 eV across c and 3.03 eV along c.", "Up to 9 eV, the mean ε₂, smoothed, has peaks of 15 at 3.3 eV, 12 at 5.3 eV and 13 at 6.8 eV.", "The mean index rises by 0.3693 from 656 to 486 nm, for an Abbe number of 7.8, which doesn't count, since the crystal absorbs at or near those wavelengths.", "Sunlight (AM1.5G) offers 26.4 mA/cm² above the band gap of 1.57 eV, of which a film 500 nm thick on a mirror, with no reflection at its front, absorbs 9.7. With only the radiative loss of a perfect absorber with that gap, a film's efficiency would be 11.2%. That counts only direct absorption. With so indirect a gap a real film also absorbs with a phonon's help, as silicon does, and could be far more efficient.", "Spin–orbit coupling, which is left out, narrows the least direct gap by 0.22 eV, and may move the onsets by as much. The absorption at 589 nm could then be much stronger."]}, "run_times": {"this_property": ["HSE06 single point with band energies (6 atoms, 243 k-points, bands at 2 k-points): 17 s on 16 vCPUs (AMD EPYC).", "r²SCAN+rVV10 single point with independent-particle optics, 2 runs (6 atoms, 243 k-points): 10 s (1 k-point for the optics, 20 empty bands) and 3.0 min (33 empty bands) on 4 vCPUs (Intel Xeon).", "Together these used 17 vCPU-minutes."]}}